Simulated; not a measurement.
{"material": "amorphous Ge₀.₈Sc₀.₂O₁.₉ on GaN", "family": "amorphous insulators on GaN and silicon carbide", "design": {"channel": "GaN", "host": "Ge", "guest": "Sc", "share": 0.2, "nitrogen": 0}, "what": "one periodic stack of amorphous Ge₀.₈Sc₀.₂O₁.₉ and GaN(0001), with two interfaces", "formula": "Ga120Sc8Ge32H18N120O85", "method": "Quenched from the melt with the learned potential PET-MAD, and partly relaxed in r²SCAN with the channel's inner planes held. The barriers use this stack's line-up, HSE06 edges for the channel, and dielectric-dependent PBE0 edges for the vibrating glass. The channel is two mirrored halves, whose backs are capped with hydrogen and face each other across a gap.", "check_against_measurements": {"summary": "Barriers for holes were compared with 18 photoemission values from three groups, mostly of simple oxides on GaN. A change of insulator within one group's values was 0.63 eV off, against 1.03 eV for predicting no change, but among the metal oxides alone it was hardly better than predicting no change. Barriers for electrons failed the same check (1.6 eV off, no better than no change), and oxynitrides, the interface's own dipole and the other properties are unchecked.", "properties": {"barrier for holes": {"bar": "missed, with an error in a change of 0.63 eV, where 0.5 was allowed and predicting no change gives 1.03", "least_change_taken_as_resolved": "0.65 eV"}}, "failed": {"barrier for electrons": "an error in a change of 1.63 eV, against a bar of 0.50 and 1.60 for predicting no change"}}, "known_limit": "Against 12 measured cases on GaN and SiC, ten of this method's conduction edges were within about 0.8 eV, as often high as low. MgO's was about 3 eV too low, and that of an oxide of Al and Ti 1.5 eV too high. So a change in the barrier for electrons between insulators was no better than predicting none.", "caveats": ["By our own rule, a cell is partly crystallised if its cations' strongest Bragg peak is over half a perfect crystal's. Glassy ones have 0.15 to 0.4 of it, and some lie between.", "The hybrid's gaps of these glasses can miss those of real films by about 2 eV either way. Silica's is 9.9 eV against a measured 8.9 (Afanas'ev and Stesmans, 2000), and MgO's barriers on GaN are 2.3 eV for holes and 0.1 for electrons, against a measured 1.2 and 2.8 (Supardan and colleagues, 2019)."], "quench_ps": 14.1, "partly_crystallised": false, "strongest_bragg_peak_of_the_cations": 0.155, "barriers_ev": {"electrons": 1.106, "holes": 2.021}, "r2scan_gap_at_one_k_point_ev": 2.142, "largest_force_left_ev_angstrom": 0.126, "structure_from_learned_potential": {"lattice_angstrom": [[9.567, 5.524, 0.0], [-9.567, 5.524, 0.0], [0.0, 0.0, 48.342]], "sites_fractional": [["Ga", 0.9988, 0.4996, 0.5789], ["Ga", 0.1597, 0.8249, 0.5803], ["Ga", 0.9956, 0.9934, 0.5813], ["Ga", 0.1591, 0.33, 0.582], ["Ga", 0.3268, 0.6673, 0.5812], ["Ga", 0.3323, 0.1612, 0.5792], ["Ga", 0.491, 0.4909, 0.5777], ["Ga", 0.6574, 0.8229, 0.5801], ["Ga", 0.5016, 0.9984, 0.582], ["Ga", 0.6722, 0.3338, 0.5795], ["Ga", 0.8276, 0.6663, 0.5814], ["Ga", 0.8425, 0.1655, 0.5796], ["N", 0.1619, 0.6638, 0.5656], ["N", 0.3309, 0.9932, 0.5683], ["N", 0.1636, 0.1629, 0.5683], ["N", 0.3288, 0.501, 0.5668], ["N", 0.4971, 0.8323, 0.5675], ["N", 0.5005, 0.3268, 0.5664], ["N", 0.6609, 0.6601, 0.5666], ["N", 0.8268, 0.9897, 0.5676], ["N", 0.6717, 0.1651, 0.5677], ["N", 0.8327, 0.5034, 0.5673], ["N", 0.9948, 0.8295, 0.5671], ["N", 0.0009, 0.3363, 0.5657], ["Ga", 0.1664, 0.6663, 0.5262], ["Ga", 0.3331, 0.9985, 0.5272], ["Ga", 0.1659, 0.1666, 0.5273], ["Ga", 0.3321, 0.5007, 0.5269], ["Ga", 0.4993, 0.833, 0.5271], ["Ga", 0.5004, 0.3325, 0.5262], ["Ga", 0.6666, 0.6663, 0.5265], ["Ga", 0.8324, 0.9982, 0.527], ["Ga", 0.6675, 0.1661, 0.5271], ["Ga", 0.8336, 0.5012, 0.5268], ["Ga", 0.9992, 0.8328, 0.5269], ["Ga", 0.0008, 0.3341, 0.5262], ["N", 0.0, 0.5, 0.5134], ["N", 0.1667, 0.8333, 0.5134], ["N", 0.0, 0.0, 0.5134], ["N", 0.1667, 0.3333, 0.5134], ["N", 0.3333, 0.6667, 0.5134], ["N", 0.3333, 0.1667, 0.5134], ["N", 0.5, 0.5, 0.5134], ["N", 0.6667, 0.8333, 0.5134], ["N", 0.5, 0.0, 0.5134], ["N", 0.6667, 0.3333, 0.5134], ["N", 0.8333, 0.6667, 0.5134], ["N", 0.8333, 0.1667, 0.5134], ["Ga", 0.0, 0.5, 0.473], ["Ga", 0.1667, 0.8333, 0.473], ["Ga", 0.0, 0.0, 0.473], ["Ga", 0.1667, 0.3333, 0.473], ["Ga", 0.3333, 0.6667, 0.473], ["Ga", 0.3333, 0.1667, 0.473], ["Ga", 0.5, 0.5, 0.473], ["Ga", 0.6667, 0.8333, 0.473], ["Ga", 0.5, 0.0, 0.473], ["Ga", 0.6667, 0.3333, 0.473], ["Ga", 0.8333, 0.6667, 0.473], ["Ga", 0.8333, 0.1667, 0.473], ["N", 0.1667, 0.6667, 0.4597], ["N", 0.3333, 1.0, 0.4597], ["N", 0.1667, 0.1667, 0.4597], ["N", 0.3333, 0.5, 0.4597], ["N", 0.5, 0.8333, 0.4597], ["N", 0.5, 0.3333, 0.4597], ["N", 0.6667, 0.6667, 0.4597], ["N", 0.8333, 1.0, 0.4597], ["N", 0.6667, 0.1667, 0.4597], ["N", 0.8333, 0.5, 0.4597], ["N", 0.0, 0.8333, 0.4597], ["N", 1.0, 0.3333, 0.4597], ["Ga", 0.1667, 0.6667, 0.4192], ["Ga", 0.3333, 1.0, 0.4192], ["Ga", 0.1667, 0.1667, 0.4192], ["Ga", 0.3333, 0.5, 0.4192], ["Ga", 0.5, 0.8333, 0.4192], ["Ga", 0.5, 0.3333, 0.4192], ["Ga", 0.6667, 0.6667, 0.4192], ["Ga", 0.8333, 1.0, 0.4192], ["Ga", 0.6667, 0.1667, 0.4192], ["Ga", 0.8333, 0.5, 0.4192], ["Ga", 0.0, 0.8333, 0.4192], ["Ga", 1.0, 0.3333, 0.4192], ["N", 0.0, 0.5, 0.406], ["N", 0.1667, 0.8333, 0.406], ["N", 0.0, 0.0, 0.406], ["N", 0.1667, 0.3333, 0.406], ["N", 0.3333, 0.6667, 0.406], ["N", 0.3333, 0.1667, 0.406], ["N", 0.5, 0.5, 0.406], ["N", 0.6667, 0.8333, 0.406], ["N", 0.5, 0.0, 0.406], ["N", 0.6667, 0.3333, 0.406], ["N", 0.8333, 0.6667, 0.406], ["N", 0.8333, 0.1667, 0.406], ["Ga", 0.0, 0.5, 0.3655], ["Ga", 0.1667, 0.8333, 0.3655], ["Ga", 0.0, 0.0, 0.3655], ["Ga", 0.1667, 0.3333, 0.3655], ["Ga", 0.3333, 0.6667, 0.3655], ["Ga", 0.3333, 0.1667, 0.3655], ["Ga", 0.5, 0.5, 0.3655], ["Ga", 0.6667, 0.8333, 0.3655], ["Ga", 0.5, 0.0, 0.3655], ["Ga", 0.6667, 0.3333, 0.3655], ["Ga", 0.8333, 0.6667, 0.3655], ["Ga", 0.8333, 0.1667, 0.3655], ["N", 0.1667, 0.6667, 0.3523], ["N", 0.3333, 1.0, 0.3523], ["N", 0.1667, 0.1667, 0.3523], ["N", 0.3333, 0.5, 0.3523], ["N", 0.5, 0.8333, 0.3523], ["N", 0.5, 0.3333, 0.3523], ["N", 0.6667, 0.6667, 0.3523], ["N", 0.8333, 1.0, 0.3523], ["N", 0.6667, 0.1667, 0.3523], ["N", 0.8333, 0.5, 0.3523], ["N", 0.0, 0.8333, 0.3523], ["N", 1.0, 0.3333, 0.3523], ["H", 0.3333, 1.0, 0.3312], ["H", 0.1667, 0.1667, 0.3312], ["H", 0.3333, 0.5, 0.3312], ["H", 0.5, 0.8333, 0.3312], ["H", 0.6667, 0.6667, 0.3312], ["H", 0.6667, 0.1667, 0.3312], ["H", 0.8333, 0.5, 0.3312], ["H", 0.0, 0.8333, 0.3312], ["H", 1.0, 0.3333, 0.3312], ["Ga", 0.0257, 0.509, 0.9946], ["Ga", 0.1666, 0.8305, 0.0014], ["Ga", 0.9969, 0.9984, 1.0], ["Ga", 0.1789, 0.3607, 0.9962], ["Ga", 0.3218, 0.6527, 0.0016], ["Ga", 0.3322, 0.17, 0.0065], ["Ga", 0.5086, 0.5017, 0.9989], ["Ga", 0.663, 0.8304, 0.0003], ["Ga", 0.4991, 0.9971, 0.0004], ["Ga", 0.673, 0.3328, 0.0001], ["Ga", 0.8326, 0.6638, 0.9972], ["Ga", 0.8379, 0.1687, 0.0023], ["N", 0.1658, 0.6707, 0.0158], ["N", 0.3347, 0.0025, 0.0128], ["N", 0.1648, 0.17, 0.0122], ["N", 0.3485, 0.4985, 0.0148], ["N", 0.4928, 0.8274, 0.0127], ["N", 0.5047, 0.3322, 0.0129], ["N", 0.6704, 0.6684, 0.013], ["N", 0.8296, 0.9978, 0.0136], ["N", 0.6663, 0.1611, 0.0134], ["N", 0.8377, 0.5016, 0.0118], ["N", 0.9991, 0.8329, 0.0118], ["N", 0.0029, 0.3343, 0.0128], ["Ga", 0.1651, 0.6653, 0.0545], ["Ga", 0.3332, 0.9987, 0.0543], ["Ga", 0.1643, 0.168, 0.0533], ["Ga", 0.3348, 0.4987, 0.0539], ["Ga", 0.4985, 0.8315, 0.0534], ["Ga", 0.5027, 0.3356, 0.054], ["Ga", 0.6675, 0.6664, 0.0531], ["Ga", 0.8325, 0.9996, 0.0539], ["Ga", 0.6669, 0.1664, 0.0538], ["Ga", 0.8361, 0.5017, 0.0519], ["Ga", 0.9988, 0.8322, 0.0529], ["Ga", 0.0019, 0.3358, 0.0528], ["N", 0.0, 0.5, 0.067], ["N", 0.1667, 0.8333, 0.067], ["N", 0.0, 0.0, 0.067], ["N", 0.1667, 0.3333, 0.067], ["N", 0.3333, 0.6667, 0.067], ["N", 0.3333, 0.1667, 0.067], ["N", 0.5, 0.5, 0.067], ["N", 0.6667, 0.8333, 0.067], ["N", 0.5, 0.0, 0.067], ["N", 0.6667, 0.3333, 0.067], ["N", 0.8333, 0.6667, 0.067], ["N", 0.8333, 0.1667, 0.067], ["Ga", 0.0, 0.5, 0.1075], ["Ga", 0.1667, 0.8333, 0.1075], ["Ga", 0.0, 0.0, 0.1075], ["Ga", 0.1667, 0.3333, 0.1075], ["Ga", 0.3333, 0.6667, 0.1075], ["Ga", 0.3333, 0.1667, 0.1075], ["Ga", 0.5, 0.5, 0.1075], ["Ga", 0.6667, 0.8333, 0.1075], ["Ga", 0.5, 0.0, 0.1075], ["Ga", 0.6667, 0.3333, 0.1075], ["Ga", 0.8333, 0.6667, 0.1075], ["Ga", 0.8333, 0.1667, 0.1075], ["N", 0.1667, 0.6667, 0.1207], ["N", 0.3333, 1.0, 0.1207], ["N", 0.1667, 0.1667, 0.1207], ["N", 0.3333, 0.5, 0.1207], ["N", 0.5, 0.8333, 0.1207], ["N", 0.5, 0.3333, 0.1207], ["N", 0.6667, 0.6667, 0.1207], ["N", 0.8333, 1.0, 0.1207], ["N", 0.6667, 0.1667, 0.1207], ["N", 0.8333, 0.5, 0.1207], ["N", 0.0, 0.8333, 0.1207], ["N", 1.0, 0.3333, 0.1207], ["Ga", 0.1667, 0.6667, 0.1612], ["Ga", 0.3333, 1.0, 0.1612], ["Ga", 0.1667, 0.1667, 0.1612], ["Ga", 0.3333, 0.5, 0.1612], ["Ga", 0.5, 0.8333, 0.1612], ["Ga", 0.5, 0.3333, 0.1612], ["Ga", 0.6667, 0.6667, 0.1612], ["Ga", 0.8333, 1.0, 0.1612], ["Ga", 0.6667, 0.1667, 0.1612], ["Ga", 0.8333, 0.5, 0.1612], ["Ga", 0.0, 0.8333, 0.1612], ["Ga", 1.0, 0.3333, 0.1612], ["N", 0.0, 0.5, 0.1744], ["N", 0.1667, 0.8333, 0.1744], ["N", 0.0, 0.0, 0.1744], ["N", 0.1667, 0.3333, 0.1744], ["N", 0.3333, 0.6667, 0.1744], ["N", 0.3333, 0.1667, 0.1744], ["N", 0.5, 0.5, 0.1744], ["N", 0.6667, 0.8333, 0.1744], ["N", 0.5, 0.0, 0.1744], ["N", 0.6667, 0.3333, 0.1744], ["N", 0.8333, 0.6667, 0.1744], ["N", 0.8333, 0.1667, 0.1744], ["Ga", 0.0, 0.5, 0.2149], ["Ga", 0.1667, 0.8333, 0.2149], ["Ga", 0.0, 0.0, 0.2149], ["Ga", 0.1667, 0.3333, 0.2149], ["Ga", 0.3333, 0.6667, 0.2149], ["Ga", 0.3333, 0.1667, 0.2149], ["Ga", 0.5, 0.5, 0.2149], ["Ga", 0.6667, 0.8333, 0.2149], ["Ga", 0.5, 0.0, 0.2149], ["Ga", 0.6667, 0.3333, 0.2149], ["Ga", 0.8333, 0.6667, 0.2149], ["Ga", 0.8333, 0.1667, 0.2149], ["N", 0.1667, 0.6667, 0.2281], ["N", 0.3333, 1.0, 0.2281], ["N", 0.1667, 0.1667, 0.2281], ["N", 0.3333, 0.5, 0.2281], ["N", 0.5, 0.8333, 0.2281], ["N", 0.5, 0.3333, 0.2281], ["N", 0.6667, 0.6667, 0.2281], ["N", 0.8333, 1.0, 0.2281], ["N", 0.6667, 0.1667, 0.2281], ["N", 0.8333, 0.5, 0.2281], ["N", 0.0, 0.8333, 0.2281], ["N", 1.0, 0.3333, 0.2281], ["H", 0.3333, 1.0, 0.2492], ["H", 0.1667, 0.1667, 0.2492], ["H", 0.3333, 0.5, 0.2492], ["H", 0.5, 0.8333, 0.2492], ["H", 0.6667, 0.6667, 0.2492], ["H", 0.6667, 0.1667, 0.2492], ["H", 0.8333, 0.5, 0.2492], ["H", 0.0, 0.8333, 0.2492], ["H", 1.0, 0.3333, 0.2492], ["O", 0.8336, 0.4176, 0.8246], ["Ge", 0.4588, 0.5579, 0.8921], ["Sc", 0.5399, 0.194, 0.6417], ["O", 0.0734, 0.43, 0.7293], ["Ge", 0.736, 0.2565, 0.8409], ["O", 0.9573, 0.4948, 0.9588], ["O", 0.4731, 0.7799, 0.6704], ["O", 0.6171, 0.7791, 0.6186], ["O", 0.3435, 0.5139, 0.6985], ["O", 0.8174, 0.638, 0.7934], ["O", 0.183, 0.2132, 0.7656], ["O", 0.1405, 0.1753, 0.6536], ["O", 0.3424, 0.2206, 0.9256], ["Ge", 0.436, 0.0498, 0.7301], ["Ge", 0.3584, 0.1025, 0.9026], ["O", 0.4067, 0.3066, 0.664], ["Ge", 0.1491, 0.6641, 0.6357], ["O", 0.6163, 0.4999, 0.7116], ["Ge", 0.3741, 0.5658, 0.8307], ["Sc", 0.3901, 0.3533, 0.7871], ["O", 0.6984, 0.1338, 0.8144], ["Ge", 0.5652, 0.8877, 0.9403], ["O", 0.1798, 0.7959, 0.9648], ["O", 0.625, 0.2993, 0.8631], ["O", 0.5023, 0.6361, 0.8039], ["O", 0.5696, 0.7351, 0.7441], ["O", 0.3675, 0.7559, 0.774], ["Ge", 0.2344, 0.2932, 0.9249], ["O", 0.3391, 0.3005, 0.7124], ["O", 0.0643, 0.1537, 0.712], ["Ge", 0.3099, 0.8635, 0.9413], ["Ge", 0.8246, 0.3406, 0.9479], ["Ge", 0.4688, 0.4538, 0.6907], ["O", 0.0556, 0.1835, 0.9139], ["O", 0.5824, 0.5967, 0.6668], ["O", 0.2982, 0.4529, 0.9085], ["O", 0.5342, 0.0314, 0.6194], ["O", 0.7058, 0.3397, 0.618], ["O", 0.2627, 0.7181, 0.7109], ["Ge", 0.2373, 0.7176, 0.7989], ["Ge", 0.17, 0.8026, 0.7023], ["Ge", 0.3078, 0.2947, 0.6337], ["O", 0.082, 0.6588, 0.7821], ["O", 0.4809, 0.972, 0.9607], ["O", 0.3733, 0.0302, 0.7635], ["Ge", 0.447, 0.6557, 0.7703], ["Sc", 0.2021, 0.3534, 0.732], ["Ge", 0.8038, 0.1272, 0.7879], ["O", 0.5009, 0.4348, 0.8775], ["O", 0.1649, 0.2765, 0.9596], ["O", 0.305, 0.7175, 0.6162], ["O", 0.9965, 0.9242, 0.6848], ["O", 0.5038, 0.4726, 0.6159], ["O", 0.8186, 0.3028, 0.9129], ["O", 0.7529, 0.1523, 0.8664], ["O", 0.2857, 0.8813, 0.8146], ["Sc", 0.9781, 0.7952, 0.6479], ["Sc", 0.4143, 0.2807, 0.8447], ["O", 0.8008, 0.2194, 0.716], ["O", 0.1772, 0.5691, 0.662], ["Ge", 0.6331, 0.9115, 0.7357], ["O", 0.9603, 0.9936, 0.9624], ["O", 0.6807, 0.999, 0.7669], ["O", 0.1655, 0.8172, 0.6658], ["O", 0.8902, 0.3073, 0.6594], ["Sc", 0.6026, 0.9279, 0.6475], ["O", 0.5962, 0.6619, 0.9144], ["Ge", 0.6224, 0.6303, 0.6322], ["Sc", 0.2114, 0.1317, 0.6906], ["Ge", 0.8518, 0.4309, 0.6432], ["Ge", 0.6775, 0.4679, 0.8795], ["O", 0.0956, 0.9357, 0.7854], ["O", 0.7541, 0.9426, 0.7094], ["O", 0.5378, 0.3676, 0.7645], ["O", 0.3141, 0.1241, 0.8703], ["O", 0.9595, 0.1896, 0.6099], ["O", 0.0378, 0.7554, 0.7255], ["Ge", 0.9664, 0.0918, 0.6377], ["Sc", 0.9662, 0.7185, 0.7645], ["O", 0.5574, 0.2191, 0.7196], ["O", 0.8654, 0.1951, 0.9613], ["O", 0.0986, 0.778, 0.6167], ["O", 0.1992, 0.5248, 0.9762], ["O", 0.8935, 0.2889, 0.7719], ["O", 0.6924, 0.35, 0.6691], ["Ge", 0.6288, 0.3869, 0.735], ["O", 0.2519, 0.9362, 0.9165], ["O", 0.9337, 0.9298, 0.7471], ["O", 0.5219, 0.1143, 0.9073], ["O", 0.7123, 0.4926, 0.9147], ["O", 0.3354, 0.1651, 0.809], ["O", 0.5115, 0.4825, 0.9607], ["O", 0.3965, 0.7808, 0.9257], ["O", 0.5684, 0.413, 0.8185], ["Ge", 0.7477, 0.2329, 0.683], ["O", 0.3405, 0.4796, 0.7621], ["O", 0.8137, 0.4577, 0.7409], ["O", 0.5094, 0.9478, 0.7221], ["O", 0.0045, 0.5006, 0.6176], ["O", 0.2351, 0.3787, 0.617], ["O", 0.3564, 0.1781, 0.618], ["Ge", 0.3205, 0.6507, 0.6843], ["O", 0.6367, 0.821, 0.9624], ["Ge", 0.7498, 0.5221, 0.82], ["Ge", 0.9031, 0.3599, 0.739], ["Ge", 0.9854, 0.1441, 0.9477], ["O", 0.9866, 0.9594, 0.62], ["O", 0.6651, 0.2919, 0.9629], ["Ge", 0.6578, 0.5815, 0.9397], ["O", 0.4413, 0.6424, 0.8634], ["O", 0.9257, 0.073, 0.7967], ["O", 0.7801, 0.5937, 0.8552], ["O", 0.8122, 0.0132, 0.6556], ["O", 0.931, 0.5993, 0.6569], ["O", 0.3177, 0.3872, 0.8287], ["O", 0.2879, 0.9966, 0.7077], ["Ge", 0.2775, 0.0048, 0.7937], ["Ge", 0.9257, 0.9775, 0.7117], ["O", 0.6922, 0.0047, 0.9173], ["Ge", 0.6878, 0.1428, 0.8997], ["Ge", 0.0375, 0.0529, 0.7734], ["O", 0.5975, 0.0872, 0.6699], ["O", 0.8053, 0.6727, 0.9596], ["O", 0.7924, 0.6702, 0.6206], ["O", 0.2403, 0.6027, 0.8236]]}, "structure_after_r2scan": {"lattice_angstrom": [[9.567, 5.524, 0.0], [-9.567, 5.524, 0.0], [0.0, 0.0, 48.342]], "sites_fractional": [["Ga", 0.9989, 0.5006, 0.5782], ["Ga", 0.1628, 0.8284, 0.5807], ["Ga", 0.9975, 0.9959, 0.5819], ["Ga", 0.1611, 0.3322, 0.5816], ["Ga", 0.3315, 0.6666, 0.5791], ["Ga", 0.3343, 0.1651, 0.5799], ["Ga", 0.494, 0.4943, 0.5779], ["Ga", 0.6599, 0.8275, 0.5803], ["Ga", 0.504, 0.0021, 0.5821], ["Ga", 0.6742, 0.3366, 0.5798], ["Ga", 0.8271, 0.6683, 0.5817], ["Ga", 0.8447, 0.1679, 0.5797], ["N", 0.1642, 0.6666, 0.5658], ["N", 0.3329, 0.997, 0.5686], ["N", 0.1652, 0.1645, 0.5684], ["N", 0.3312, 0.5002, 0.566], ["N", 0.4997, 0.8361, 0.5672], ["N", 0.5027, 0.3296, 0.5667], ["N", 0.6623, 0.6638, 0.5666], ["N", 0.8297, 0.9925, 0.5676], ["N", 0.6742, 0.1683, 0.5679], ["N", 0.8338, 0.5062, 0.5672], ["N", 0.9971, 0.8309, 0.5679], ["N", 0.0025, 0.3383, 0.5655], ["Ga", 0.1665, 0.6669, 0.5262], ["Ga", 0.3334, 0.9992, 0.5274], ["Ga", 0.1661, 0.1666, 0.5274], ["Ga", 0.3326, 0.5002, 0.5264], ["Ga", 0.5002, 0.8341, 0.5269], ["Ga", 0.5005, 0.3327, 0.5264], ["Ga", 0.6667, 0.6668, 0.5265], ["Ga", 0.8328, 0.9985, 0.527], ["Ga", 0.6678, 0.1666, 0.5272], ["Ga", 0.8334, 0.5015, 0.5267], ["Ga", 0.9994, 0.8329, 0.5273], ["Ga", 0.0011, 0.3342, 0.526], ["N", 0.0, 0.5, 0.5134], ["N", 0.1667, 0.8333, 0.5134], ["N", 0.0, 0.0, 0.5134], ["N", 0.1667, 0.3333, 0.5134], ["N", 0.3333, 0.6667, 0.5134], ["N", 0.3333, 0.1667, 0.5134], ["N", 0.5, 0.5, 0.5134], ["N", 0.6667, 0.8333, 0.5134], ["N", 0.5, 0.0, 0.5134], ["N", 0.6667, 0.3333, 0.5134], ["N", 0.8333, 0.6667, 0.5134], ["N", 0.8333, 0.1667, 0.5134], ["Ga", 0.0, 0.5, 0.473], ["Ga", 0.1667, 0.8333, 0.473], ["Ga", 0.0, 0.0, 0.473], ["Ga", 0.1667, 0.3333, 0.473], ["Ga", 0.3333, 0.6667, 0.473], ["Ga", 0.3333, 0.1667, 0.473], ["Ga", 0.5, 0.5, 0.473], ["Ga", 0.6667, 0.8333, 0.473], ["Ga", 0.5, 0.0, 0.473], ["Ga", 0.6667, 0.3333, 0.473], ["Ga", 0.8333, 0.6667, 0.473], ["Ga", 0.8333, 0.1667, 0.473], ["N", 0.1667, 0.6667, 0.4597], ["N", 0.3333, 1.0, 0.4597], ["N", 0.1667, 0.1667, 0.4597], ["N", 0.3333, 0.5, 0.4597], ["N", 0.5, 0.8333, 0.4597], ["N", 0.5, 0.3333, 0.4597], ["N", 0.6667, 0.6667, 0.4597], ["N", 0.8333, 1.0, 0.4597], ["N", 0.6667, 0.1667, 0.4597], ["N", 0.8333, 0.5, 0.4597], ["N", 0.0, 0.8333, 0.4597], ["N", 1.0, 0.3333, 0.4597], ["Ga", 0.1667, 0.6667, 0.4192], ["Ga", 0.3333, 1.0, 0.4192], ["Ga", 0.1667, 0.1667, 0.4192], ["Ga", 0.3333, 0.5, 0.4192], ["Ga", 0.5, 0.8333, 0.4192], ["Ga", 0.5, 0.3333, 0.4192], ["Ga", 0.6667, 0.6667, 0.4192], ["Ga", 0.8333, 1.0, 0.4192], ["Ga", 0.6667, 0.1667, 0.4192], ["Ga", 0.8333, 0.5, 0.4192], ["Ga", 0.0, 0.8333, 0.4192], ["Ga", 1.0, 0.3333, 0.4192], ["N", 0.0, 0.5, 0.406], ["N", 0.1667, 0.8333, 0.406], ["N", 0.0, 0.0, 0.406], ["N", 0.1667, 0.3333, 0.406], ["N", 0.3333, 0.6667, 0.406], ["N", 0.3333, 0.1667, 0.406], ["N", 0.5, 0.5, 0.406], ["N", 0.6667, 0.8333, 0.406], ["N", 0.5, 0.0, 0.406], ["N", 0.6667, 0.3333, 0.406], ["N", 0.8333, 0.6667, 0.406], ["N", 0.8333, 0.1667, 0.406], ["Ga", 0.0, 0.5, 0.3655], ["Ga", 0.1667, 0.8333, 0.3655], ["Ga", 0.0, 0.0, 0.3655], ["Ga", 0.1667, 0.3333, 0.3655], ["Ga", 0.3333, 0.6667, 0.3655], ["Ga", 0.3333, 0.1667, 0.3655], ["Ga", 0.5, 0.5, 0.3655], ["Ga", 0.6667, 0.8333, 0.3655], ["Ga", 0.5, 0.0, 0.3655], ["Ga", 0.6667, 0.3333, 0.3655], ["Ga", 0.8333, 0.6667, 0.3655], ["Ga", 0.8333, 0.1667, 0.3655], ["N", 0.1667, 0.6667, 0.3523], ["N", 0.3333, 1.0, 0.3523], ["N", 0.1667, 0.1667, 0.3523], ["N", 0.3333, 0.5, 0.3523], ["N", 0.5, 0.8333, 0.3523], ["N", 0.5, 0.3333, 0.3523], ["N", 0.6667, 0.6667, 0.3523], ["N", 0.8333, 1.0, 0.3523], ["N", 0.6667, 0.1667, 0.3523], ["N", 0.8333, 0.5, 0.3523], ["N", 0.0, 0.8333, 0.3523], ["N", 1.0, 0.3333, 0.3523], ["H", 0.3333, 1.0, 0.3312], ["H", 0.1667, 0.1667, 0.3312], ["H", 0.3333, 0.5, 0.3312], ["H", 0.5, 0.8333, 0.3312], ["H", 0.6667, 0.6667, 0.3312], ["H", 0.6667, 0.1667, 0.3312], ["H", 0.8333, 0.5, 0.3312], ["H", 0.0, 0.8333, 0.3312], ["H", 1.0, 0.3333, 0.3312], ["Ga", 0.026, 0.5102, 0.9951], ["Ga", 0.1674, 0.8316, 0.0012], ["Ga", 0.9976, 1.0, 0.0], ["Ga", 0.179, 0.3626, 0.9966], ["Ga", 0.3223, 0.6544, 0.0015], ["Ga", 0.3326, 0.1716, 0.0063], ["Ga", 0.5081, 0.5033, 0.9993], ["Ga", 0.6635, 0.8326, 0.0003], ["Ga", 0.4997, 0.9988, 0.0004], ["Ga", 0.673, 0.3342, 0.0004], ["Ga", 0.8324, 0.6653, 0.9976], ["Ga", 0.8381, 0.1695, 0.0023], ["N", 0.1663, 0.6721, 0.016], ["N", 0.3353, 0.0039, 0.0127], ["N", 0.1651, 0.1711, 0.0124], ["N", 0.3482, 0.5001, 0.0151], ["N", 0.4931, 0.8289, 0.0126], ["N", 0.5052, 0.334, 0.0129], ["N", 0.6703, 0.6705, 0.0131], ["N", 0.8305, 0.9991, 0.0136], ["N", 0.6669, 0.1624, 0.0134], ["N", 0.838, 0.5031, 0.012], ["N", 1.0, 0.8342, 0.0118], ["N", 0.003, 0.3354, 0.013], ["Ga", 0.1651, 0.6655, 0.0546], ["Ga", 0.3333, 0.9988, 0.0542], ["Ga", 0.1644, 0.1681, 0.0534], ["Ga", 0.3348, 0.499, 0.0541], ["Ga", 0.4984, 0.8315, 0.0534], ["Ga", 0.5026, 0.3358, 0.054], ["Ga", 0.6674, 0.6668, 0.0532], ["Ga", 0.8326, 0.9997, 0.0539], ["Ga", 0.667, 0.1664, 0.0539], ["Ga", 0.8359, 0.5019, 0.0521], ["Ga", 0.9989, 0.8323, 0.0529], ["Ga", 0.0017, 0.3358, 0.053], ["N", 0.0, 0.5, 0.067], ["N", 0.1667, 0.8333, 0.067], ["N", 0.0, 0.0, 0.067], ["N", 0.1667, 0.3333, 0.067], ["N", 0.3333, 0.6667, 0.067], ["N", 0.3333, 0.1667, 0.067], ["N", 0.5, 0.5, 0.067], ["N", 0.6667, 0.8333, 0.067], ["N", 0.5, 0.0, 0.067], ["N", 0.6667, 0.3333, 0.067], ["N", 0.8333, 0.6667, 0.067], ["N", 0.8333, 0.1667, 0.067], ["Ga", 0.0, 0.5, 0.1075], ["Ga", 0.1667, 0.8333, 0.1075], ["Ga", 0.0, 0.0, 0.1075], ["Ga", 0.1667, 0.3333, 0.1075], ["Ga", 0.3333, 0.6667, 0.1075], ["Ga", 0.3333, 0.1667, 0.1075], ["Ga", 0.5, 0.5, 0.1075], ["Ga", 0.6667, 0.8333, 0.1075], ["Ga", 0.5, 0.0, 0.1075], ["Ga", 0.6667, 0.3333, 0.1075], ["Ga", 0.8333, 0.6667, 0.1075], ["Ga", 0.8333, 0.1667, 0.1075], ["N", 0.1667, 0.6667, 0.1207], ["N", 0.3333, 1.0, 0.1207], ["N", 0.1667, 0.1667, 0.1207], ["N", 0.3333, 0.5, 0.1207], ["N", 0.5, 0.8333, 0.1207], ["N", 0.5, 0.3333, 0.1207], ["N", 0.6667, 0.6667, 0.1207], ["N", 0.8333, 1.0, 0.1207], ["N", 0.6667, 0.1667, 0.1207], ["N", 0.8333, 0.5, 0.1207], ["N", 0.0, 0.8333, 0.1207], ["N", 1.0, 0.3333, 0.1207], ["Ga", 0.1667, 0.6667, 0.1612], ["Ga", 0.3333, 1.0, 0.1612], ["Ga", 0.1667, 0.1667, 0.1612], ["Ga", 0.3333, 0.5, 0.1612], ["Ga", 0.5, 0.8333, 0.1612], ["Ga", 0.5, 0.3333, 0.1612], ["Ga", 0.6667, 0.6667, 0.1612], ["Ga", 0.8333, 1.0, 0.1612], ["Ga", 0.6667, 0.1667, 0.1612], ["Ga", 0.8333, 0.5, 0.1612], ["Ga", 0.0, 0.8333, 0.1612], ["Ga", 1.0, 0.3333, 0.1612], ["N", 0.0, 0.5, 0.1744], ["N", 0.1667, 0.8333, 0.1744], ["N", 0.0, 0.0, 0.1744], ["N", 0.1667, 0.3333, 0.1744], ["N", 0.3333, 0.6667, 0.1744], ["N", 0.3333, 0.1667, 0.1744], ["N", 0.5, 0.5, 0.1744], ["N", 0.6667, 0.8333, 0.1744], ["N", 0.5, 0.0, 0.1744], ["N", 0.6667, 0.3333, 0.1744], ["N", 0.8333, 0.6667, 0.1744], ["N", 0.8333, 0.1667, 0.1744], ["Ga", 0.0, 0.5, 0.2149], ["Ga", 0.1667, 0.8333, 0.2149], ["Ga", 0.0, 0.0, 0.2149], ["Ga", 0.1667, 0.3333, 0.2149], ["Ga", 0.3333, 0.6667, 0.2149], ["Ga", 0.3333, 0.1667, 0.2149], ["Ga", 0.5, 0.5, 0.2149], ["Ga", 0.6667, 0.8333, 0.2149], ["Ga", 0.5, 0.0, 0.2149], ["Ga", 0.6667, 0.3333, 0.2149], ["Ga", 0.8333, 0.6667, 0.2149], ["Ga", 0.8333, 0.1667, 0.2149], ["N", 0.1667, 0.6667, 0.2281], ["N", 0.3333, 1.0, 0.2281], ["N", 0.1667, 0.1667, 0.2281], ["N", 0.3333, 0.5, 0.2281], ["N", 0.5, 0.8333, 0.2281], ["N", 0.5, 0.3333, 0.2281], ["N", 0.6667, 0.6667, 0.2281], ["N", 0.8333, 1.0, 0.2281], ["N", 0.6667, 0.1667, 0.2281], ["N", 0.8333, 0.5, 0.2281], ["N", 0.0, 0.8333, 0.2281], ["N", 1.0, 0.3333, 0.2281], ["H", 0.3333, 1.0, 0.2492], ["H", 0.1667, 0.1667, 0.2492], ["H", 0.3333, 0.5, 0.2492], ["H", 0.5, 0.8333, 0.2492], ["H", 0.6667, 0.6667, 0.2492], ["H", 0.6667, 0.1667, 0.2492], ["H", 0.8333, 0.5, 0.2492], ["H", 0.0, 0.8333, 0.2492], ["H", 1.0, 0.3333, 0.2492], ["O", 0.828, 0.4397, 0.8256], ["Ge", 0.4535, 0.5739, 0.8939], ["Sc", 0.5427, 0.2026, 0.6419], ["O", 0.0758, 0.4569, 0.7308], ["Ge", 0.7324, 0.2773, 0.8415], ["O", 0.9585, 0.4978, 0.9594], ["O", 0.4702, 0.8031, 0.6712], ["O", 0.6251, 0.7936, 0.6189], ["O", 0.3446, 0.5403, 0.6995], ["O", 0.8077, 0.6611, 0.7951], ["O", 0.1834, 0.2364, 0.7663], ["O", 0.1436, 0.1858, 0.6539], ["O", 0.3482, 0.2351, 0.9262], ["Ge", 0.4395, 0.0778, 0.7338], ["Ge", 0.3618, 0.1154, 0.9032], ["O", 0.4083, 0.3266, 0.6649], ["Ge", 0.1589, 0.6547, 0.6317], ["O", 0.6152, 0.5219, 0.712], ["Ge", 0.3707, 0.5891, 0.8325], ["Sc", 0.388, 0.373, 0.7881], ["O", 0.6962, 0.1575, 0.8146], ["Ge", 0.5694, 0.8952, 0.9398], ["O", 0.1847, 0.797, 0.9647], ["O", 0.6187, 0.3147, 0.8638], ["O", 0.5, 0.6691, 0.8062], ["O", 0.5657, 0.759, 0.7461], ["O", 0.3521, 0.7694, 0.7748], ["Ge", 0.2364, 0.3033, 0.9257], ["O", 0.3365, 0.3238, 0.7128], ["O", 0.0629, 0.1808, 0.713], ["Ge", 0.3136, 0.8711, 0.9409], ["Ge", 0.8255, 0.3436, 0.9485], ["Ge", 0.4664, 0.4746, 0.6912], ["O", 0.0586, 0.1901, 0.9142], ["O", 0.5784, 0.6155, 0.6667], ["O", 0.2942, 0.4646, 0.9104], ["O", 0.5352, 0.0374, 0.6196], ["O", 0.708, 0.3482, 0.6183], ["O", 0.2611, 0.7438, 0.7127], ["Ge", 0.2284, 0.7351, 0.8009], ["Ge", 0.1705, 0.8333, 0.706], ["Ge", 0.3108, 0.3056, 0.6343], ["O", 0.0699, 0.6745, 0.7854], ["O", 0.4838, 0.977, 0.9606], ["O", 0.3937, 0.066, 0.7683], ["Ge", 0.4425, 0.6791, 0.7722], ["Sc", 0.2029, 0.3777, 0.7328], ["Ge", 0.8042, 0.1505, 0.7888], ["O", 0.4937, 0.4505, 0.8786], ["O", 0.1646, 0.2784, 0.9602], ["O", 0.3144, 0.6927, 0.6156], ["O", 0.9932, 0.949, 0.687], ["O", 0.5048, 0.4836, 0.6162], ["O", 0.821, 0.3109, 0.9135], ["O", 0.7547, 0.1729, 0.8662], ["O", 0.2791, 0.9001, 0.8162], ["Sc", 0.9947, 0.8118, 0.6496], ["Sc", 0.4051, 0.2989, 0.8459], ["O", 0.803, 0.2437, 0.7173], ["O", 0.1743, 0.5977, 0.6641], ["Ge", 0.6308, 0.9348, 0.7371], ["O", 0.9636, 0.9965, 0.9624], ["O", 0.6787, 0.0208, 0.7685], ["O", 0.1684, 0.8688, 0.671], ["O", 0.8948, 0.3261, 0.6605], ["Sc", 0.6086, 0.9421, 0.6483], ["O", 0.5945, 0.6751, 0.9158], ["Ge", 0.6258, 0.6419, 0.6324], ["Sc", 0.2069, 0.147, 0.6924], ["Ge", 0.8511, 0.4458, 0.6442], ["Ge", 0.67, 0.4823, 0.88], ["O", 0.096, 0.9583, 0.785], ["O", 0.7484, 0.9664, 0.7102], ["O", 0.5383, 0.3924, 0.7654], ["O", 0.3144, 0.1391, 0.8713], ["O", 0.9599, 0.1928, 0.61], ["O", 0.0349, 0.7769, 0.7287], ["Ge", 0.9706, 0.0994, 0.6382], ["Sc", 0.9594, 0.7374, 0.7667], ["O", 0.5589, 0.2428, 0.7211], ["O", 0.8661, 0.1971, 0.9614], ["O", 0.1259, 0.7892, 0.6187], ["O", 0.2, 0.5262, 0.9763], ["O", 0.895, 0.3114, 0.7727], ["O", 0.6929, 0.3642, 0.6694], ["Ge", 0.6289, 0.4115, 0.7358], ["O", 0.2553, 0.95, 0.9176], ["O", 0.9272, 0.9588, 0.7482], ["O", 0.524, 0.1244, 0.9076], ["O", 0.7065, 0.5011, 0.9151], ["O", 0.3234, 0.184, 0.8108], ["O", 0.508, 0.4901, 0.9609], ["O", 0.4006, 0.7895, 0.9249], ["O", 0.5605, 0.4301, 0.8196], ["Ge", 0.7519, 0.2508, 0.6839], ["O", 0.3416, 0.5023, 0.764], ["O", 0.8135, 0.4818, 0.7423], ["O", 0.5069, 0.9724, 0.7241], ["O", 0.0034, 0.5044, 0.6171], ["O", 0.2341, 0.3829, 0.6166], ["O", 0.3603, 0.1885, 0.6188], ["Ge", 0.3202, 0.6777, 0.6863], ["O", 0.6442, 0.8338, 0.9623], ["Ge", 0.7419, 0.542, 0.8211], ["Ge", 0.905, 0.3858, 0.7401], ["Ge", 0.9866, 0.1464, 0.9477], ["O", 0.9936, 0.9675, 0.6206], ["O", 0.6656, 0.2957, 0.9631], ["Ge", 0.6554, 0.5899, 0.9404], ["O", 0.4351, 0.6607, 0.8657], ["O", 0.9278, 0.0993, 0.7979], ["O", 0.7699, 0.6114, 0.8562], ["O", 0.8171, 0.0268, 0.6561], ["O", 0.9314, 0.6143, 0.6571], ["O", 0.3153, 0.4115, 0.8297], ["O", 0.2841, 0.0237, 0.7143], ["Ge", 0.2752, 0.026, 0.7954], ["Ge", 0.9219, 0.0052, 0.7127], ["O", 0.6932, 0.0124, 0.9162], ["Ge", 0.6894, 0.1535, 0.8996], ["Ge", 0.0369, 0.0773, 0.7742], ["O", 0.6052, 0.1035, 0.6702], ["O", 0.8037, 0.6765, 0.9601], ["O", 0.7939, 0.6775, 0.6203], ["O", 0.2354, 0.6246, 0.8261]]}, "definitions": "The barrier for holes is the channel's valence edge less the insulator's, and that for electrons is the insulator's conduction edge less the channel's. By our own rule, the glass's valence edge passes over one filled level for every 20 anions, which in oxides usually puts it 0.2 to 0.7 eV under the highest, and with nitrogen can put it further. Its conduction edge passes over up to as many empty levels that are spread over fewer than ten atoms.", "run_times": ["r²SCAN and HSE06 on the channel's crystal (4 atoms): 11 s on 16 vCPUs (Intel Xeon).", "melt, quench and vibrations of the glass with PET-MAD, 6 runs (116 atoms): 2,376 to 3,223 s each on 4 vCPUs (AMD EPYC).", "r²SCAN relaxation of the glass in the DFT code, 6 runs (116 atoms): 226 to 711 s each on 16 vCPUs (AMD EPYC, Intel Xeon).", "levels of the glass in the DFT code, once with HSE06 and twice with dielectric-dependent PBE0, 6 runs (116 atoms): 438 to 780 s each on 16 vCPUs (AMD EPYC).", "melt and quench of the insulator on the channel with PET-MAD, 10 runs (293 atoms): 1,274 to 1,779 s each on 16 vCPUs (AMD EPYC).", "r²SCAN relaxation of the stack in the DFT code, 10 runs (383 atoms): 318 to 1,146 s each on 16 vCPUs (AMD EPYC)."]}